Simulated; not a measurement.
{"formula": "CuGaTeSe", "space_group": "I2_12_12_1", "property": "lattice thermal conductivity", "of": {"temperature_K": 600}, "method": {"name": "the phonons' Boltzmann equation with three-phonon, four-phonon and isotope scattering, and wave-like tunnelling between branches, on forces from r²SCAN+rVV10", "program": "The DFT code, phono3py 4.13 and FourPhonon 1.3, with our own scripts for the force constants", "known_error": "In our test of r²SCAN near 300 K on 7 crystals with such strongly damped phonons, it was typically a factor of 1.4 from the measured value, and mostly too low."}, "notes": ["Te and Se are ordered here on sites with like surroundings, over which a real sample may mix them at random. The conductivity is the ordered model's. Scattering by disorder is left out, so the disordered alloy's may be several times lower, above all where it mixes unlike masses.", "The conductivity is a mean over directions, for the perfect lattice as it is at 0 K, whether or not that survives to this temperature.", "The force constants were fitted to the forces in 178 randomly displaced supercells, with Born charges found by perturbation theory with r²SCAN.", "The strongest bonds set the cubic forces' share, which says little of a loosely held atom.", "The carriers' medians are weighted by the heat that each mode carries, and that of the free path needn't be the product of the other two. These medians follow whichever modes still carry the heat, so more scattering can raise them.", "Branches are counted from the lowest at each wavevector.", "The phonons' mesh has 1,210 wavevectors, and a listed mode's share of the heat is that of all its equivalent wavevectors together. The modes nearest Γ also stand for the longer waves that the mesh misses, so their shares, and those of the lowest frequencies, depend on the mesh. The four-phonon rates are sampled at random, so the lifetime and share of a mode that is scattered mostly that way can be far off.", "Tunnelling between branches is in the conductivity, and is left out of the shares of the heat and of the medians.", "Wavevectors q are in the reciprocal axes of the conventional cell.", "The values leave out spin–orbit coupling.", "The remaining notes are on the crystal's structure and ground state.", "r²SCAN+rVV10 puts Cu's and Ag's filled d levels too high, so such a compound's gap is typically 0.6 to 1.1 eV too narrow, and can close.", "With spin–orbit coupling a gap in r²SCAN+rVV10 is usually too narrow, so it needn't be nearer the real one than the gap without."], "caution": "Some of these results are doubtful; see the notes after them.", "structure": {"cell": {"a": 5.789, "b": 5.816, "c": 11.484}, "sites": [["Cu", "4c", 0, 0.25, 0.1121], ["Ga", "4c", 0, 0.25, 0.6184], ["Te", "4a", 0.7656, 0, 0.25], ["Se", "4b", 0.25, 0.0001, 0]], "relaxed_in": "r²SCAN+rVV10", "starting_structure": "a calculated one from the Materials Project"}, "values": {"conductivity_W_per_m_K": 3.4, "conductivity_by_axis_W_per_m_K": {"a": 3.4, "b": 3.4, "c": 3.6}, "isotopically_pure_conductivity_W_per_m_K": 3.5, "conductivity_in_100_nm_grains_W_per_m_K": 2.0, "conductivity_by_axis_within_one_100_nm_grain_W_per_m_K": {"a": 2.0, "b": 2.1, "c": 1.9}, "frequency_below_which_heat_is_carried_in_100_nm_grains_cm-1": {"50%": 42, "90%": 89}, "percent_of_heat_by_the_lowest_three_branches_in_100_nm_grains": 73, "lattice_thermal_diffusivity_mm2_per_s": 2.0, "isochoric_heat_capacity_MJ_per_m3_K": 1.69, "heat_carriers": {"median_free_path_nm": 74, "median_speed_km_per_s": 2.2, "median_lifetime_ps": 34, "percent_of_heat_capacity_that_carries_half_the_heat": 0.59}, "frequency_below_which_heat_is_carried_cm-1": {"50%": 33, "90%": 73}, "percent_of_heat_by_frequency_cm-1": {"0 to 20": 19, "20 to 30": 25, "30 to 40": 20, "40 to 50": 14, "50 to 60": 6, "60 to 70": 4, "70 to 80": 4, "80 to 90": 2, "90 to 100": 2, "over 100": 4}, "percent_of_heat_by_branch": {"1": 32, "2": 30, "3": 22, "4": 1, "5": 3, "6": 3, "7 to 24": 10}, "modes_that_carry_the_most_heat": [{"branch": 3, "at": "q = (0, 0, 1/5)", "equivalent_wavevectors": 2, "frequency_cm-1": 22, "speed_km_per_s": 3.9, "lifetime_ps": 110, "percent_of_heat": 3.5}, {"branch": 3, "at": "q = (1/11, 0, 1/5)", "equivalent_wavevectors": 4, "frequency_cm-1": 33, "speed_km_per_s": 4.0, "lifetime_ps": 44, "percent_of_heat": 2.5}, {"branch": 3, "at": "q = (1/11, 0, 0)", "equivalent_wavevectors": 2, "frequency_cm-1": 21, "speed_km_per_s": 3.9, "lifetime_ps": 84, "percent_of_heat": 2.4}, {"branch": 3, "at": "q = (0, 1/11, 1/5)", "equivalent_wavevectors": 4, "frequency_cm-1": 33, "speed_km_per_s": 4.1, "lifetime_ps": 38, "percent_of_heat": 2.2}, {"branch": 2, "at": "q = (1/11, 1/11, 1/5)", "equivalent_wavevectors": 8, "frequency_cm-1": 19, "speed_km_per_s": 1.9, "lifetime_ps": 93, "percent_of_heat": 2.1}, {"branch": 2, "at": "q = (0, 0, 1/5)", "equivalent_wavevectors": 2, "frequency_cm-1": 15, "speed_km_per_s": 2.4, "lifetime_ps": 150, "percent_of_heat": 2.0}, {"branch": 3, "at": "q = (1/11, 1/11, 1/5)", "equivalent_wavevectors": 8, "frequency_cm-1": 42, "speed_km_per_s": 4.2, "lifetime_ps": 18, "percent_of_heat": 2.0}, {"branch": 3, "at": "q = (1/11, 1/11, 0)", "equivalent_wavevectors": 4, "frequency_cm-1": 32, "speed_km_per_s": 4.1, "lifetime_ps": 35, "percent_of_heat": 2.0}], "heat_capacity_weighted_anharmonic_linewidth_percent_of_frequency": 4.1, "that_linewidth_without_four_phonon_scattering_percent": 2.3, "cubic_forces_at_classical_thermal_displacements_percent_of_harmonic": 30, "four_phonon_percent_of_heat_carrying_phonons_scattering": 24, "tunnelling_percent_of_conductivity": 4}, "ground_state": {"method": "r²SCAN+rVV10", "program": "dft", "energy_above_hull_meV_per_atom": 24, "magnetic_order": "none"}, "notes_on_the_results": {"notes": ["The conductivity would be 33% higher without four-phonon scattering, and 1% lower in the relaxation-time approximation.", "Our own correction for the longest sound waves, which phono3py's mesh samples poorly, gives 14% of the conductivity.", "The grains' walls are taken to scatter every phonon. The conductivity in grains includes 0.16 W/(m K) of tunnelling, which was calculated again with the walls' scattering added to the modes' widths. The values by axis within one grain include tunnelling.", "Tunnelling isn't calculated again for the mean values without four-phonon scattering and with one isotope of each element, but is held at 0.15 W/(m K).", "By the fitted force constants, the lowest optical mode at Γ is 57 cm⁻¹, with 42% of its kinetic energy on Cu, 28% on Te, 19% on Se and 12% on Ga; and the lowest mode of the waves that double the cell, at q = (1/2, 1/2, 0), is 44 cm⁻¹, with 60% of its kinetic energy on Te, 24% on Cu and 14% on Ga. A mode can be low because its atoms are heavy, so these shares needn't show which atom is held most loosely.", "At 600 K its phonons are strongly damped. Heat then also shifts their frequencies, which is left out, and can change the value by a third or more.", "A separate calculation of its harmonic spectrum, by frozen waves, found no imaginary mode at its own wavevectors."]}, "run_times": {"this_property": ["Drawing of randomly displaced supercells: 1 s on 4 vCPUs (AMD EPYC).", "r²SCAN+rVV10 single point, 144 runs: from 8 s (32 atoms, 12 k-points) to 26 s (40 atoms, 16 k-points) on 16 vCPUs (AMD EPYC), summing to 36 min.", "r²SCAN+rVV10 single point, 38 runs (24 atoms): from 22 s (9 k-points) to 32 s (12 k-points) on 4 vCPUs (AMD EPYC), summing to 18 min.", "r²SCAN DFPT permittivity and Born charges with their ground state (8 atoms, 200 k-points, further k-points of its own for the field's response): 2.3 min on 16 vCPUs (AMD EPYC).", "phono3py and FourPhonon, phonon Boltzmann transport with three-phonon scattering and randomly sampled four-phonon processes, after a fit of force constants to given forces (8 atoms, 1,210 three-phonon q-points): 3.5 min on 16 vCPUs (Intel Xeon).", "Together these used 12 vCPU-hours."]}}